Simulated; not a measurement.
{"subject": "CdTe with Al on 6.25% of the Cd sites (9.0×10²⁰ cm⁻³)", "series": ["Dopants on 6.25% of the Cd sites of CdTe (9.0×10²⁰ cm⁻³)", "Al on Cd in CdTe"], "host": {"name": "CdTe", "space_group": "F-43m", "conventional_vectors_ang": {"a": [6.517, 0.0, 0.0], "b": [0.0, 6.517, 0.0], "c": [0.0, 0.0, 6.517]}, "about": "Its lattice was relaxed beforehand in our DFT code, with r²SCAN+rVV10.", "conduction_edge_at": "Γ", "valence_edge_at": "Γ"}, "cell": {"about": "One neutral dopant in a periodic cell with the undoped lattice, so the dopants form an ordered array, all of them substitutional, with no pairs, clusters or compensating defects. It doesn't show whether so much can be dissolved, or how much of it would be active in a real sample. In particular, one neutral dopant can't form a negative DX centre by taking another's electron.", "formula": "Cd15Te16Al", "nearest_dopants_apart_ang": 11.3, "vectors_ang": [[-6.517, 6.517, 6.517], [6.517, -6.517, 6.517], [6.517, 6.517, -6.517]]}, "structure": {"method": "r²SCAN in VASP 6.6.1 (our patched build), on a k-mesh of 3×3×3, through Γ, with our own optimiser. PBEsol first relaxed 6 starts with no symmetry in a cell of 64 atoms: the dopant on its site, with its neighbours moved out or in, with a bond broken in either of two ways, and shaken. r²SCAN then relaxed the lowest few there, each with the symmetry that it nearly had, and the best once more with no symmetry and a bond stretched. The lowest, and up to three others that might be lower at this concentration, were then relaxed in this cell. A form with less symmetry is taken only if it's lower by about 0.03 eV. In r²SCAN, a dopant whose valence differs from the replaced atom's began with a moment, and unless one is given lost it, or was lower without it. A hybrid's own relaxation, which wasn't run, might trap a carrier that this leaves free.", "site": "Cd site, beside 4 Te", "point_group": "-43m", "keeps_the_site's_symmetry": true, "dopant's_move_ang": 0.0, "bonds_ang": ["Te 2.665", "Te 2.665", "Te 2.665", "Te 2.665"], "the_replaced_atom's_bonds_ang": ["Te 2.822", "Te 2.822", "Te 2.822", "Te 2.822"], "atoms_near_the_dopant_ang": ["Al 0.000 0.000 0.000", "Te 1.538 -1.538 -1.538", "Te -1.538 1.538 -1.538", "Te -1.538 -1.538 1.538", "Te 1.538 1.538 1.538"]}, "lattice_strain": {"method": "r²SCAN in VASP 6.6.1 (our patched build): the doped cell's stress, less the undoped cell's and corrected for the plane waves' cutoff and the forces left on its atoms, over the host's stiffness. This is the strain that would free the cell, to first order, averaged over the dopant's orientations. It includes the free carriers' own effect. The bands below are at the undoped lattice, and the gap's further change is the undoped host's under this strain, in r²SCAN.", "known_error": "Against measured lattices, for 17 dopants in Si, Ge, diamond, GaAs, GaSb and two oxides, the median error in the strain over the dopants' density was 0.25 Å³, or 9%, with every sign right, which passed our check. In those oxides, Nb's in SrTiO₃ was 1% too large, and Sn's in In₂O₃ 37% too small. It has no layered host. ", "mean_linear_strain_percent": 0.047, "linear_strain_over_the_dopants'_density_ang3": 0.52, "gap's_further_change_eV": -0.005}, "bands": {"method": "Each method is a self-consistent run in VASP 6.6.1 (our patched build) on the structure above, with a Gaussian smearing of 0.08 eV and no spin–orbit coupling. Our own script unfolds its orbitals by projecting them on the host's Bloch states. A doped cell's band edge is where most of the weight of the host's edge state has gone, so the dopant's own states may lie in the gap beyond it. Where the dopant splits degenerate states, an edge or valley is the mean of those that fold onto one k-point of the cell. Changes are from the same cell with no dopant, and an edge's own shift is against the mean potential at the cores of the host's atoms beyond the dopant's neighbours. A share on an atom is that of the weight within all the atoms' spheres. Carriers count as free where over half of their orbital (or 35%, if that gives a whole number of them) lies on the host's few states nearest the edge, or nearly all on its nearest dozen, and the edge itself holds some. Two filled orbitals that share one such state evenly count as one. The plane waves reach 330 eV, with the PAW files Al_GW, Cd_GW and Te_GW. The undoped host's Fermi surface for that many carriers comes from fine k-meshes of its primitive cell, in the same method, at 0 K, and gives the rigid bands' values. The unfolded band's shift and slope at 4 pairs of k-points then give the values with the dopant, and those with the same carriers in a uniform background in its place. Those points lie away from the array's Bragg planes, on HSE06's surface for the nearest of 0.5, 1, 2 or 3 carriers in the cell. An ordered array also slows an orbital just by mixing in the host's states that it folds nearby, as a random alloy wouldn't. So the slope is divided by that which the same mixture of up to 14 of the nearest would have in the rigid bands. The Fermi level and the edges keep the array's repulsion between those states, except among nearly level ones, whose mean is taken. The optical mass is ne²/ε₀ωp², with ωp unscreened, so a measured plasma edge lies lower by about √ε∞. It has no enhancement by phonons. None of these functionals has the carriers' dynamical screening, which narrows a real doped crystal's gap, and only the hybrid has part of their exchange. The absorption edge is the lowest vertical transition that the carriers don't block, whether or not it's allowed, with no excitons or band tails. The band that holds no carriers is taken to shift as its edge does. The array folds host states near the conduction edge onto each other, and the dopant's self-consistent potential mixes them. The scattering potential is the root-mean-square matrix element between those that first become nearly level, about 1.06 eV from the edge and 0.96 Å⁻¹ apart, times the cell's volume. Where a second band is nearly level at the same wavevector, the mean includes the element with it too, which may be zero by symmetry. In the Born approximation the rate of scattering between them goes as its square. It isn't a mobility, and says nothing of scattering between other states. It's left out where the dopant mixes them strongly with further levels.", "known_error": "The masses missed our check against measured plasma energies: for 10 pairs of host and dopant, HSE06's median error was 32%, and the meta-GGAs' 19 to 34%. In HSE06, Mo in In₂O₃ got no mass, and counts as a miss. P in Ge was within 1%, Sn in In₂O₃ about 10% too light, C in GaAs 45% too heavy, and Nb in SrTiO₃ 65% too light. Two labs' masses for Al in ZnO themselves differ by a factor of 1.8. The rise of the absorption edge, or of the Fermi level over the valence edge, missed our check: for 10 donors in oxides and GaN, HSE06's was always above the measured one, by a median of 0.24 eV, or 82%, and the meta-GGAs' by 0.23 to 0.29 eV. It had the right order in 39 of the 41 pairs of one lab's samples that differ by over 0.05 eV. The gap's narrowing by carriers missed our check: for Si in β-Ga₂O₃ and Zn in GaAs, HSE06 gave only about 12% of that inferred from measurements, and the meta-GGAs about 5%. In our tests on F in ZnO and Al in Si, a cutoff of 620 eV with finer grids moved the meta-GGAs' change of gap, Fermi level and mass by at most 1%. For Al in 54 atoms of Si, a finer k-mesh moved HSE06's by 3%, 1% and under 1%. The array's shape matters. For 147 dopants in two shapes of cell, scaled to one concentration, r²SCAN's change of gap differed by a median of 0.012 eV (28% of it), and for one in ten by over 0.04 eV, or more than its own size. Between two shapes of cell, for 120 donors and acceptors in r²SCAN, the dopant's effect on the Fermi level differed by a median of 0.006 eV (2% of its depth), and for one in ten by over 0.04 eV (9%). Its effect on the mass differed by under 4% of the mass for nine in ten. ", "HSE06, a screened hybrid": {"k_mesh": "2×2×2, shifted off Γ", "spin": "It was run without spin.", "outcome": "Each dopant gives 1 free electron to the host's conduction band, or 9.0×10²⁰ cm⁻³.", "undoped_gap_eV": 1.541, "gap_change_eV": -0.076, "conduction_edge": {"shift_eV": -0.187, "weight_kept_percent": 97, "on_the_dopant_percent": 4.0}, "valence_edge": {"shift_eV": -0.111, "weight_kept_percent": 95, "on_the_dopant_percent": 0.2}, "free_electrons": {"with_the_dopant": {"fermi_level_above_the_conduction_edge_eV": 1.18, "fermi_level_above_the_valence_edge_eV": 2.645, "absorption_edge's_rise_eV": 1.221, "optical_mass_in_electron_masses": 0.359, "unscreened_plasma_energy_eV": 1.86}, "undoped_in_a_uniform_background": {"gap_change_eV": -0.076, "fermi_level_above_the_conduction_edge_eV": 1.227, "absorption_edge's_rise_eV": 1.269, "optical_mass_in_electron_masses": 0.353, "unscreened_plasma_energy_eV": 1.88}, "undoped_with_rigid_bands": {"fermi_level_above_the_conduction_edge_eV": 1.191, "absorption_edge's_rise_eV": 1.308, "optical_mass_in_electron_masses": 0.358, "unscreened_plasma_energy_eV": 1.87, "states_at_the_fermi_level_per_eV_cm3": 4.8e+21}}, "band_at_the_fermi_surface": {"slope_over_the_undoped_band's": 1.0, "at_each_pair_of_k_points": [0.99, 0.99, 1.0, 1.0], "with_only_the_seven_nearest_put_down_to_the_array": 0.98, "with_the_array's_own_slowing": 0.92, "weight_kept_percent": 88, "on_the_dopant_percent": 7.7, "mostly_in_its_shell": "s", "on_the_replaced_atom_when_undoped_percent": 3.4}, "scattering_potential_for_electrons_eV_ang3": 48.0}, "r²SCAN, a meta-GGA": {"k_mesh": "6×6×6, shifted off Γ", "spin": "It was run without spin.", "outcome": "Each dopant gives 1 free electron to the host's conduction band, or 9.0×10²⁰ cm⁻³.", "undoped_gap_eV": 1.208, "gap_change_eV": -0.021, "conduction_edge": {"shift_eV": -0.136, "weight_kept_percent": 98, "on_the_dopant_percent": 3.6}, "valence_edge": {"shift_eV": -0.115, "weight_kept_percent": 94, "on_the_dopant_percent": 0.2}, "free_electrons": {"with_the_dopant": {"fermi_level_above_the_conduction_edge_eV": 1.104, "fermi_level_above_the_valence_edge_eV": 2.291, "absorption_edge's_rise_eV": 1.192, "optical_mass_in_electron_masses": 0.374, "unscreened_plasma_energy_eV": 1.83}, "undoped_in_a_uniform_background": {"gap_change_eV": -0.02, "fermi_level_above_the_conduction_edge_eV": 1.143, "absorption_edge's_rise_eV": 1.232, "optical_mass_in_electron_masses": 0.366, "unscreened_plasma_energy_eV": 1.84}, "undoped_with_rigid_bands": {"fermi_level_above_the_conduction_edge_eV": 1.141, "absorption_edge's_rise_eV": 1.249, "optical_mass_in_electron_masses": 0.367, "unscreened_plasma_energy_eV": 1.84, "states_at_the_fermi_level_per_eV_cm3": 5.1e+21}, "rigid_bands'_change_with_spin_orbit_coupling": {"fermi_level's_depth_eV": -0.003, "optical_mass_percent": 1}}, "band_at_the_fermi_surface": {"slope_over_the_undoped_band's": 0.98, "at_each_pair_of_k_points": [0.99, 0.99, 0.98, 0.98], "with_only_the_seven_nearest_put_down_to_the_array": 0.96, "with_the_array's_own_slowing": 0.93, "weight_kept_percent": 91, "on_the_dopant_percent": 6.4, "mostly_in_its_shell": "s", "on_the_replaced_atom_when_undoped_percent": 3.4}, "scattering_potential_for_electrons_eV_ang3": 37.0}, "TASK, a meta-GGA made for band gaps": {"k_mesh": "6×6×6, shifted off Γ", "spin": "It was run without spin.", "outcome": "Each dopant gives 1 free electron to the host's conduction band, or 9.0×10²⁰ cm⁻³.", "undoped_gap_eV": 1.981, "gap_change_eV": -0.034, "conduction_edge": {"shift_eV": -0.158, "weight_kept_percent": 98, "on_the_dopant_percent": 3.2}, "valence_edge": {"shift_eV": -0.123, "weight_kept_percent": 94, "on_the_dopant_percent": 0.2}, "free_electrons": {"with_the_dopant": {"fermi_level_above_the_conduction_edge_eV": 1.002, "fermi_level_above_the_valence_edge_eV": 2.949, "absorption_edge's_rise_eV": 1.087, "optical_mass_in_electron_masses": 0.426, "unscreened_plasma_energy_eV": 1.71}, "undoped_in_a_uniform_background": {"gap_change_eV": -0.057, "fermi_level_above_the_conduction_edge_eV": 1.04, "absorption_edge's_rise_eV": 1.101, "optical_mass_in_electron_masses": 0.415, "unscreened_plasma_energy_eV": 1.73}, "undoped_with_rigid_bands": {"fermi_level_above_the_conduction_edge_eV": 1.025, "absorption_edge's_rise_eV": 1.144, "optical_mass_in_electron_masses": 0.419, "unscreened_plasma_energy_eV": 1.72, "states_at_the_fermi_level_per_eV_cm3": 5.3e+21}}, "band_at_the_fermi_surface": {"slope_over_the_undoped_band's": 0.98, "at_each_pair_of_k_points": [0.99, 0.99, 0.98, 0.98], "with_only_the_seven_nearest_put_down_to_the_array": 0.97, "with_the_array's_own_slowing": 0.95, "weight_kept_percent": 94, "on_the_dopant_percent": 4.1, "mostly_in_its_shell": "s", "on_the_replaced_atom_when_undoped_percent": 3.6}, "scattering_potential_for_electrons_eV_ang3": 7.0}, "LAK, a meta-GGA made for gaps and bonding": {"k_mesh": "6×6×6, shifted off Γ", "spin": "It was run without spin.", "outcome": "Each dopant gives 1 free electron to the host's conduction band, or 9.0×10²⁰ cm⁻³.", "undoped_gap_eV": 1.411, "gap_change_eV": -0.027, "conduction_edge": {"shift_eV": -0.136, "weight_kept_percent": 97, "on_the_dopant_percent": 3.7}, "valence_edge": {"shift_eV": -0.109, "weight_kept_percent": 94, "on_the_dopant_percent": 0.2}, "free_electrons": {"with_the_dopant": {"fermi_level_above_the_conduction_edge_eV": 1.053, "fermi_level_above_the_valence_edge_eV": 2.437, "absorption_edge's_rise_eV": 1.133, "optical_mass_in_electron_masses": 0.369, "unscreened_plasma_energy_eV": 1.84}, "undoped_in_a_uniform_background": {"gap_change_eV": -0.008, "fermi_level_above_the_conduction_edge_eV": 1.094, "absorption_edge's_rise_eV": 1.194, "optical_mass_in_electron_masses": 0.362, "unscreened_plasma_energy_eV": 1.85}, "undoped_with_rigid_bands": {"fermi_level_above_the_conduction_edge_eV": 1.097, "absorption_edge's_rise_eV": 1.205, "optical_mass_in_electron_masses": 0.362, "unscreened_plasma_energy_eV": 1.86, "states_at_the_fermi_level_per_eV_cm3": 5e+21}}, "band_at_the_fermi_surface": {"slope_over_the_undoped_band's": 0.98, "at_each_pair_of_k_points": [0.99, 0.99, 0.97, 0.97], "with_only_the_seven_nearest_put_down_to_the_array": 0.96, "with_the_array's_own_slowing": 0.91, "weight_kept_percent": 88, "on_the_dopant_percent": 7.2, "mostly_in_its_shell": "s", "on_the_replaced_atom_when_undoped_percent": 3.4}, "scattering_potential_for_electrons_eV_ang3": 45.0}, "agreement": "The methods agree on the number of free carriers. At the undoped lattice the gap narrows in HSE06, r²SCAN, TASK and LAK. Against the rigid bands', the optical mass changes by no more than 8% in HSE06, r²SCAN, TASK and LAK."}, "run_times": ["PBEsol relaxation of a doped cell in VASP, 6 runs (64 atoms): 599 to 1,293 s each on 8 vCPUs (AMD EPYC, Intel Xeon).", "r²SCAN relaxation of a doped cell in VASP, 2 runs (64 atoms): 2,052 to 8,060 s each on 32 vCPUs (Intel Xeon).", "r²SCAN relaxation of a doped cell in VASP (32 atoms): 439 s on 8 vCPUs (Intel Xeon).", "r²SCAN bands of the doped cell in VASP (32 atoms): 761 s on 16 vCPUs (AMD EPYC).", "r²SCAN stress of the doped cell in VASP (32 atoms): 634 s on 16 vCPUs (AMD EPYC).", "r²SCAN stress of the undoped cell in VASP (32 atoms): 718 s on 16 vCPUs (AMD EPYC).", "r²SCAN bands of the undoped cell in VASP (32 atoms): 738 s on 16 vCPUs (AMD EPYC).", "r²SCAN bands of the undoped cell with carriers in a uniform background in VASP (32 atoms): 823 s on 16 vCPUs (AMD EPYC).", "TASK bands of the doped cell in VASP (32 atoms): 665 s on 16 vCPUs (AMD EPYC).", "TASK bands of the undoped cell in VASP (32 atoms): 652 s on 16 vCPUs (Intel Xeon).", "TASK bands of the undoped cell with carriers in a uniform background in VASP (32 atoms): 495 s on 16 vCPUs (AMD EPYC).", "LAK bands of the doped cell in VASP (32 atoms): 519 s on 16 vCPUs (Intel Xeon).", "LAK bands of the undoped cell in VASP (32 atoms): 351 s on 32 vCPUs (AMD EPYC).", "LAK bands of the undoped cell with carriers in a uniform background in VASP (32 atoms): 415 s on 32 vCPUs (AMD EPYC).", "HSE06 bands of the doped cell in VASP (32 atoms): 2,003 s on 32 vCPUs (AMD EPYC).", "HSE06 bands of the undoped cell in VASP (32 atoms): 2,618 s on 32 vCPUs (Intel Xeon).", "HSE06 bands of the undoped cell with carriers in a uniform background in VASP (32 atoms): 1,196 s on 32 vCPUs (AMD EPYC)."]}